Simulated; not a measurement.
{"formula": "Sr2U2O7", "space_group": "Imma", "property": "orbital make-up of the electronic states", "method": {"name": "r²SCAN+U (U = 1 eV on uranium), with Löwdin's projections of the states", "program": "dft", "known_error": "We haven't tested it with a U on an f shell, and without a U another choice of orbitals often changes a share by 10 to 60% of itself, and typically moves a centre by 0.1 eV, or by 0.3 for an early metal's d and 0.7 for a metal's p."}, "notes": ["The DFT code projects the states on free atoms' orbitals, made orthogonal by Löwdin's method, and our own script averages over energy, so counts and shares are approximate.", "A shell's centre is the mean energy of the middle 80% of its filled states, over all its element's atoms, and its marks are the means around their 10% and 90% points. Its count includes its share of the bonds, so a formally empty shell has one too.", "What a shell has below the lowest energy that is counted, as in the 2s bands of N, O and F, is left out, so its count can be short.", "Energies are from the valence-band top, and states are counted down to −12 eV. A shell may have gaps between its marks, so its centre is a mean and needn't be a level. Weight in a distant band can pull a mark far out, and the centre too.", "The U lowers the filled states of the shell that it acts on and raises the empty ones, so these figures depend on its size.", "In reality the 5f states of U are much changed by spin–orbit coupling and by correlation, which are left out, so their figures are only a rough guide.", "The shares of the highest filled and the lowest empty state are means over any states that are degenerate with them. Those within 0.3 eV can differ, since a flatter band nearby can outweigh that state.", "The rest of the states lies in shells that aren't named, such as most elements' outer s, or in no orbital, as between the atoms. Most metals' empty p shells aren't projected on, so their neighbours' counts and shares take in part of that weight.", "The empty d shell of Sr is projected on for the shares, and not for the counts.", "The d shells of Sr and U are wide enough to take in part of the neighbours' states, so their weight in the filled states can be too high.", "The remaining notes are on the crystal's structure and ground state.", "The ground state's moments on uranium are the spins alone, without the orbital moments that spin–orbit coupling brings. The real moments on uranium, and their order, may be quite different, or they may vanish.", "In our tests on UO₂, CeO₂ and CeF₃, the gap in r²SCAN+U was about 1 to 3 eV too narrow (against the measured gaps in Chen and Kaltsoyannis, J. Phys. Chem. C 126, 11426, 2022; Lukens et al., Chemical Science, 2023; and Itoh et al., Journal of Luminescence, 2009).", "With spin–orbit coupling a gap in r²SCAN+U is usually too narrow, so it needn't be nearer the real one than the gap without.", "r²SCAN+U can choose the wrong magnetic order, or give one to a crystal that really has none."], "caution": "The crystal's structure or ground state is in some doubt; see the notes after the results.", "values": {"filled_shells": {"U 6d": {"electrons_per_atom": 1.6, "centre_eV": -4.12, "lower_mark_eV": -4.9, "upper_mark_eV": -2.8}, "U 5f": {"electrons_per_atom": 2.6, "centre_eV": -1.64, "lower_mark_eV": -3.7, "upper_mark_eV": 0.0}, "O 2p": {"electrons_per_atom": 4.8, "centre_eV": -3.02, "lower_mark_eV": -4.5, "upper_mark_eV": -1.7}}, "shares_within_0.3_eV_of_the_valence_band_top_percent": {"U 5f": 98, "O 2p": 1}, "shares_within_0.3_eV_of_the_conduction_band_bottom_percent": {"U 5f": 90, "O 2p": 5, "U 6d": 1, "Sr 4d": 1, "the rest": 3}, "shares_of_the_highest_filled_state_percent": {"U 5f": 98, "O 2p": 1}, "shares_of_the_lowest_empty_state_percent": {"U 5f": 92, "O 2p": 3, "Sr 4d": 2, "the rest": 4}}, "structure": {"cell": {"a": 8.036, "b": 11.119, "c": 7.95}, "sites": [["Sr", "4a", 0, 0, 0], ["Sr", "4c", 0.25, 0.25, 0.25], ["U", "4b", 0, 0, 0.5], ["U", "4d", 0.25, 0.25, 0.75], ["O", "4e", 0, 0.25, 0.8367], ["O", "8h", 0, 0.0954, 0.2737], ["O", "16j", 0.2125, 0.1187, 0.5573]], "relaxed_in": "r²SCAN+U (U = 1 eV on uranium)", "starting_structure": "a guess, made by putting other elements into another crystal's structure, and relaxing or resizing it with learned potentials"}, "ground_state": {"method": "r²SCAN+U", "program": "dft", "energy_above_hull_meV_per_atom": 3, "magnetic_order": "antiferromagnetic", "kind_of_order_is_decided_in_this_method": false}, "notes_on_the_results": {"notes": ["The remaining notes are on the crystal's structure and ground state.", "Learned potentials relaxed some other structures of this formula and put them higher, and DFT didn't calculate them, so one may still be lower.", "The magnetic order is undecided, since the lowest states are too close to rank with confidence.", "The electrons with a U may settle in several states, and this is the lowest that a search found in this cell."]}, "run_times": {"this_property": ["r²SCAN+U single point with density of states, 2 runs (22 atoms, 5×5×5 k-mesh, 10×10×10 k-mesh for the density of states, spin-polarised): 6.5 to 8.5 min each on 16 vCPUs (Intel Xeon).", "Of these, the runs added for the analysis of the shells (methods run: r²SCAN+U) used 2.3 vCPU-hours.", "Of these, the runs added for the analysis of the band edges (methods run: r²SCAN+U) used 1.7 vCPU-hours.", "A calculation may also rest on runs that weren't added for it."]}}